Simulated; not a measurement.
{"formula": "BaAgCd2F8", "space_group": "P-1", "property": "relaxed structure and formation energy", "method": {"name": "r²SCAN", "program": "dft", "known_error": "On oxides and halides in our tests, it missed measured formation enthalpies by 0.07 eV per atom and volumes by 1% on average. Its competing phases and elements may have used any of our builds. Put on one zero, their energies agreed within 0.13 meV per atom in nine of ten, but about one magnetic run in fifty ended in another state."}, "notes": ["The hull is built from a list of measured and predicted phases of these elements, in the same method. Most of those were relaxed by a learned potential and then loosely by DFT, which in a few left the potential's cell as it was.", "In our tests the cohesive energies of 22 transition metals missed by 0.4 eV per atom on average, and a compound carries its elements' errors in proportion.", "A label such as F1 counts that element's sites, in the structure's order.", "The formation energy is relative to fcc Ag, bcc Ba, hcp Cd and F₂ molecules.", "Our list of phases has no other structure of this formula, so none was compared.", "Its gap is called direct or indirect in the zone of the magnetic cell, which is twice as large as the crystal's primitive cell and folds its bands.", "r²SCAN can choose the wrong magnetic order, or give one to a crystal that really has none."], "caution": "Some of these results are doubtful; see the notes after them.", "values": {"formation_energy_eV_per_atom": -2.564, "energy_above_hull_meV_per_atom": 66, "cohesive_energy_eV_per_atom": 3.74, "band_gap_eV": 1.31, "gap_is_direct": false, "least_direct_gap_eV": 1.37, "density_g_per_cm3": 5.59, "volume_Å3_per_atom": 15.39, "magnetic_order": "antiferromagnetic", "kind_of_order_is_decided_in_this_method": true, "net_moment_μB_per_formula_unit": 0.0, "dimensions_of_bonding": 3, "is_polar": false, "nearest_neighbours_Å": {"Ag–F": 2.05, "Cd–F": 2.23, "Ba–F": 2.54}, "neighbours": {"Ag": "6 F (2 at 2.05, 2 at 2.14 and 2 at 2.87 Å) [AgF₄ square, angles 86 to 94°; 2 more F at 3.13 Å]", "Ba": "8 F at 2.54 to 2.73 Å", "Cd": "7 F at 2.23 to 2.47 Å", "F1": "2 Cd at 2.23 and 2.29 Å (139° apart), 1 Ba at 2.73 Å and 1 Ag at 2.87 Å", "F2": "1 Ag at 2.05 Å, 1 Cd at 2.25 Å (Ag–F–Cd 129°) and 1 Ba at 2.58 Å", "F3": "1 Ag at 2.14 Å and 2 Cd at 2.28 and 2.47 Å", "F4": "2 Cd at 2.34 and 2.39 Å and 2 Ba at 2.54 and 2.68 Å"}, "shortest_distances_of_other_pairs_Å": {"Ag–Cd": 3.77, "Cd–Cd": 3.86, "Ag–Ba": 3.91, "Ba–Cd": 3.95}, "lowest_mixture_of_other_formulas": [{"formula": "CdF2", "space_group": "Fm-3m", "share_of_atoms": 0.5, "formation_energy_eV_per_atom": -2.495, "structure_is_from": "the Materials Project"}, {"formula": "BaAgF4", "space_group": "I4/mcm", "share_of_atoms": 0.5, "formation_energy_eV_per_atom": -2.764, "structure_is_from": "OQMD"}], "energy_above_that_mixture_meV_per_atom": 66}, "structure": {"cell": {"a": 4.231, "b": 5.597, "c": 7.819, "alpha": 90.08, "beta": 86.12, "gamma": 88.81}, "sites": [["Ag", "1a", 0, 0, 0], ["Ba", "1b", 0, 0, 0.5], ["Cd", "2i", 0.4532, 0.5062, 0.756], ["F", "2i", 0.0566, 0.3543, 0.2609], ["F", "2i", 0.1935, 0.1609, 0.7835], ["F", "2i", 0.3616, 0.7274, 1.0002], ["F", "2i", 0.4879, 0.7267, 0.5015]], "relaxed_in": "r²SCAN", "before_relaxation": {"source": "a calculated one from the Alexandria database", "space_group": "P-1", "cell": {"a": 4.266, "b": 5.749, "c": 7.996, "alpha": 89.34, "beta": 87.06, "gamma": 89.2}, "sites": [["Ag", "1a", 0, 0, 0], ["Ba", "1b", 0, 0, 0.5], ["Cd", "2i", 0.4509, 0.5066, 0.7543], ["F", "2i", 0.06, 0.3491, 0.2654], ["F", "2i", 0.1654, 0.1732, 0.7834], ["F", "2i", 0.3702, 0.7317, 0.992], ["F", "2i", 0.4837, 0.7269, 0.4923]]}}, "notes_on_the_results": {"notes": ["DFT reaches this structure both by itself and after a learned potential has taken the relaxation's first steps. No distortion of lower symmetry was looked for, except any that an order of spins or orbitals brings, so the crystal may be unstable against one.", "Through its 6 F, Ag shares edges with 2 Ba and 2 Cd, and corners with 6 Cd. Through its 8 F, Ba shares edges with 2 Ag, 2 Ba and 6 Cd, and corners with 2 Cd. Through its 7 F, Cd shares edges with 1 Ag, 3 Ba and 2 Cd, and corners with 3 Ag, 1 Ba and 2 Cd.", "Without a U, the gap in r²SCAN of a compound with moments on an open d shell can be several times too narrow."]}, "run_times": {"relaxation_and_ground_state": ["The learned potential PET-MAD, first guess at the structure, which DFT may not use (12 atoms): 14 s on 4 vCPUs (Intel Xeon).", "r²SCAN single point, 12 runs: from 11 s (12 atoms, 32 k-points, light settings) to 36 s (24 atoms, 16 k-points, spin-polarised, light settings) on 4 vCPUs (Intel Xeon), summing to 5.2 min.", "r²SCAN single point, 5 runs (spin-polarised): from 9 s (24 atoms, 18 k-points, light settings) to 44 s (24 atoms, 108 k-points) on 16 vCPUs, summing to 1.9 min.", "r²SCAN relaxation, 2 runs (12 atoms, spin-polarised): 14 s (32 k-points, 5 steps) and 19 s (48 k-points, 7 steps) on 16 vCPUs (Intel Xeon).", "r²SCAN single point with band energies, 2 runs (24 atoms, 108 k-points, spin-polarised): 40 s (bands at 126 k-points) and 1.8 min (bands at 89 k-points) on 16 vCPUs (AMD EPYC).", "Together these used 1.7 vCPU-hours."]}}